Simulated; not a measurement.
{"material": "amorphous SiO₂/largely crystalline HfO₂ with an oxide layer of 75% Tl and 25% Ti", "family": "dipole layers between amorphous silica and largely crystalline hafnia", "design": {"dopant": "Tl", "codopant": "Ti", "share": 25}, "added_cations_1e14_per_cm2": {"Ti": 1.81, "Tl": 5.44}, "method": "Learned potentials made this structure. NEP89 quenched the two films, and PET-MAD relaxed them, and then, with every mass set to 25 u, melted the middle of the stack at 5000 K, held it at 3200 K for 4.5 ps, cooled it to 1400 K in 9 ps and then to 100 K, and relaxed it. r²SCAN at 500 eV (PAW, Γ point, dipole correction) then relaxed it for up to 12 steps, towards 0.12 eV/Å. Atoms tagged 0 stayed where the potentials put them, and those tagged 2 moved as one body. The undoped stacks' and crystalline oxides' values were calculated beforehand in the DFT code, with the same PAW files. A threshold shift is the vacuum step of a blank, which is the same stack with a layer of HfO₂, less this stack's.", "check_against_measurements": "This method missed its check: for six elements, differences between mean shifts were 0.32 V off, where 0.25 was allowed and predicting no change gives 0.44. That supports a large change's direction, and not its size. The other quantities are unchecked. Measured with Ti alone, in other stacks: about +0.25 V for 1 nm of its oxide (Maeng et al., Applied Physics Letters 96, 082905, 2010). No measured shift was compared for Tl.", "limits": "There is no silicon channel, gate metal or fixed charge, and the layer was put at the interface by hand. The potentials have no explicit long-range electrostatics. PET-MAD's energies favour large dipoles more than r²SCAN's do, so it probably exaggerates differences between layers. The slab's free faces can set its gap. The melt's height is fixed by an assumed volume for each oxide, which the added thickness mostly repeats.", "note": "This is one small glass. Its step scatters from glass to glass by 0.6 to 1.2 V, depending on the layer, so only the mean of many is a prediction. A state's shares are as the DFT code divides it among the atoms, and another division would give other shares.", "zero_of_the_shifts": "The blank only adds HfO₂ to HfO₂, which should shift nothing, yet its vacuum step lies 0.26 ± 0.05 V from that of the stack with no layer, for an unknown cause. So the zero of these shifts is unsure by about that much, and those from the blank were mostly more negative than the measured ones.", "threshold_shift_of_all_cells_V": {"mean": -0.962, "standard_error": 0.072, "cells": 125, "mean_from_the_stack_with_no_layer": -0.69}, "r2SCAN": {"vacuum_step_hafnia_less_silica_eV": 0.18, "slab_gap_eV": 2.509, "highest_filled_state_shares": {"Si": 0.02, "O": 0.67, "Hf": 0.03, "Ti": 0.0, "Tl": 0.28}, "lowest_empty_state_shares": {"Si": 0.02, "O": 0.21, "Hf": 0.0, "Ti": 0.76, "Tl": 0.0}, "threshold_shift_V": -1.421, "largest_force_left_eV_per_angstrom": 0.105, "dopants": {"Ti": {"effective_coordination_number": 4.23, "oxygen_bond_angstrom": 1.855, "share_of_its_oxygens_on_Si": 0.5, "share_of_its_oxygens_on_Hf": 0.38}, "Tl": {"effective_coordination_number": 3.58, "oxygen_bond_angstrom": 2.614, "share_of_its_oxygens_on_Si": 0.57, "share_of_its_oxygens_on_Hf": 0.48}}, "Si_O_Si_bridges": 44, "oxygens_on_one_Si": 8, "O_O_bonds": 0}, "structure_from_the_learned_potentials": {"cell_angstrom": [10.5, 10.5, 29.0], "elements": "Si Si O O O O Si Si O Si Si Si O O Si O O O O O Si Si Si O Si Si O O Si Si O Si O O O O O Si Si O O O O O O O O O O O Si O Si O O O Si O O O Si O O O O O O O O Si Si O O O O O Hf Hf Hf O O O Hf O O O O O Hf O Hf O Hf O O O O Hf O O Hf O Hf Hf Hf O O Hf Hf O Hf O O O O O Hf O O O O O Hf Hf Hf O Hf O Hf O O O O O O Hf O O O O O Hf O Hf Ti O O Tl O Tl Tl O Ti O Tl Tl O Tl O", "tags": "111011101000100000101010100111110001000011100110010010100101111001100101112111111212122221212121122212221112112222121112212121122211112222221121111111111111111", "positions_angstrom": [[0.913, 0.385, 12.526], [8.065, 1.073, 9.19], [2.121, 5.782, 9.56], [2.651, 1.291, 7.194], [9.871, 4.566, 12.288], [8.15, 1.65, 12.52], [4.238, 7.809, 12.609], [8.625, 1.405, 6.084], [8.104, 6.722, 12.357], [2.862, 2.906, 7.124], [1.826, 6.92, 8.477], [10.411, 3.842, 6.034], [5.714, 8.022, 12.024], [6.499, 3.457, 7.357], [7.624, 4.631, 7.402], [4.256, 3.054, 6.203], [7.015, 5.874, 6.578], [8.949, 10.359, 5.662], [1.546, 7.896, 14.447], [7.37, 8.236, 5.536], [8.654, 0.269, 11.996], [3.783, 0.12, 7.231], [2.631, 4.32, 9.959], [3.461, 9.398, 6.2], [7.3, 7.984, 11.701], [7.291, 8.768, 8.742], [8.755, 1.414, 7.727], [9.974, 10.242, 12.812], [0.039, 3.305, 11.428], [7.913, 3.736, 10.08], [0.605, 1.98, 12.256], [3.459, 4.883, 12.798], [2.096, 7.242, 5.331], [6.136, 8.044, 7.852], [7.091, 1.838, 5.598], [3.874, 8.842, 13.825], [9.135, 4.276, 6.947], [0.604, 6.722, 5.818], [6.324, 7.329, 6.388], [3.176, 3.6, 8.583], [0.581, 7.532, 11.951], [7.719, 9.456, 12.188], [7.164, 2.344, 9.66], [7.843, 4.937, 8.965], [9.776, 2.42, 5.452], [7.511, 7.941, 10.093], [1.37, 8.161, 9.445], [1.421, 3.504, 6.617], [3.222, 7.095, 7.654], [9.429, 3.154, 10.249], [3.409, 7.758, 6.176], [8.639, 8.682, 7.783], [8.278, 5.088, 12.567], [4.869, 7.239, 5.667], [3.164, 8.035, 11.415], [10.0, 7.893, 5.553], [8.78, 8.806, 6.134], [1.507, 10.043, 11.232], [7.026, 10.352, 8.99], [7.351, 4.39, 11.427], [2.464, 9.235, 14.632], [3.965, 3.822, 13.883], [1.349, 3.562, 10.53], [5.224, 0.85, 7.007], [3.758, 9.966, 8.692], [1.875, 0.049, 13.785], [3.664, 4.418, 11.221], [0.204, 5.249, 5.198], [0.657, 6.54, 7.435], [1.614, 8.38, 11.063], [5.748, 2.313, 6.485], [9.046, 0.449, 10.349], [3.88, 6.298, 19.447], [6.509, 0.954, 18.069], [7.914, 2.555, 23.797], [5.467, 2.983, 16.495], [7.727, 6.194, 18.374], [5.032, 4.476, 19.717], [5.228, 7.862, 19.664], [2.586, 9.616, 16.179], [6.22, 9.582, 20.223], [2.664, 6.059, 23.791], [10.274, 7.783, 19.565], [10.355, 2.558, 23.74], [8.872, 4.552, 17.768], [7.916, 6.053, 23.792], [2.657, 9.558, 23.794], [10.309, 7.81, 21.783], [9.06, 7.807, 23.37], [1.48, 7.77, 18.197], [6.473, 9.554, 22.27], [0.893, 2.558, 20.119], [9.061, 0.804, 23.372], [6.335, 6.113, 20.193], [7.586, 4.301, 21.98], [3.311, 1.06, 18.836], [1.12, 9.591, 20.074], [3.807, 0.806, 23.37], [5.059, 0.805, 21.785], [7.588, 0.802, 21.984], [1.997, 2.49, 18.315], [5.06, 7.804, 21.783], [3.807, 7.808, 23.367], [3.81, 4.307, 23.371], [10.02, 0.756, 19.704], [3.261, 5.56, 16.563], [8.88, 2.399, 19.221], [1.224, 6.06, 22.264], [7.216, 2.811, 17.666], [7.497, 6.041, 16.229], [6.474, 6.054, 22.269], [7.587, 7.806, 21.982], [5.059, 4.305, 21.787], [10.311, 0.806, 21.784], [9.022, 6.01, 19.96], [10.356, 6.059, 23.737], [2.273, 5.862, 18.33], [9.234, 7.475, 17.914], [3.418, 3.878, 18.722], [2.337, 7.81, 21.976], [2.339, 0.809, 21.978], [0.737, 0.768, 18.033], [6.473, 2.552, 22.27], [3.814, 3.76, 15.899], [1.221, 9.559, 22.265], [8.247, 2.936, 15.967], [5.213, 0.692, 19.512], [10.351, 9.559, 23.739], [1.224, 2.558, 22.267], [2.662, 2.558, 23.796], [5.862, 2.584, 20.091], [6.36, 4.549, 18.277], [1.043, 5.984, 20.089], [2.343, 2.565, 16.344], [5.098, 9.554, 23.737], [9.061, 4.303, 23.367], [5.104, 2.554, 23.744], [5.106, 6.058, 23.743], [7.909, 9.555, 23.802], [2.338, 4.308, 21.98], [4.016, 9.226, 18.887], [10.014, 4.261, 19.55], [10.31, 4.304, 21.781], [2.218, 9.705, 18.223], [0.708, 6.523, 13.591], [7.796, 4.603, 13.992], [1.903, 5.246, 13.108], [10.317, 1.479, 15.515], [9.105, 9.561, 19.505], [6.349, 1.995, 14.015], [4.579, 0.416, 10.591], [6.379, 7.723, 18.071], [8.653, 4.86, 15.69], [10.081, 5.808, 14.818], [0.782, 0.081, 8.629], [8.046, 9.424, 17.058], [0.928, 4.304, 18.1], [5.282, 7.192, 15.848], [4.261, 6.27, 13.086]]}, "structure_after_r2SCAN": {"cell_angstrom": [10.5, 10.5, 29.0], "elements": "Si Si O O O O Si Si O Si Si Si O O Si O O O O O Si Si Si O Si Si O O Si Si O Si O O O O O Si Si O O O O O O O O O O O Si O Si O O O Si O O O Si O O O O O O O O Si Si O O O O O Hf Hf Hf O O O Hf O O O O O Hf O Hf O Hf O O O O Hf O O Hf O Hf Hf Hf O O Hf Hf O Hf O O O O O Hf O O O O O Hf Hf Hf O Hf O Hf O O O O O O Hf O O O O O Hf O Hf Ti O O Tl O Tl Tl O Ti O Tl Tl O Tl O", "tags": "111011101000100000101010100111110001000011100110010010100101111001100101112111111212122221212121122212221112112222121112212121122211112222221121111111111111111", "positions_angstrom": [[0.933, 0.449, 12.457], [8.068, 1.075, 9.196], [2.121, 5.797, 9.563], [2.651, 1.291, 7.194], [9.935, 4.619, 12.213], [8.11, 1.677, 12.446], [4.317, 7.937, 12.46], [8.625, 1.405, 6.084], [8.119, 6.752, 12.338], [2.862, 2.906, 7.124], [1.826, 6.92, 8.477], [10.411, 3.842, 6.034], [5.757, 8.125, 11.794], [6.499, 3.457, 7.357], [7.624, 4.631, 7.402], [4.256, 3.054, 6.203], [7.015, 5.874, 6.578], [8.949, 10.359, 5.662], [1.774, 8.052, 14.399], [7.37, 8.236, 5.536], [8.677, 0.303, 11.985], [3.783, 0.12, 7.231], [2.675, 4.349, 9.954], [3.461, 9.398, 6.2], [7.364, 8.011, 11.649], [7.291, 8.768, 8.742], [8.755, 1.414, 7.727], [10.012, 10.312, 12.798], [0.076, 3.355, 11.371], [7.936, 3.742, 10.088], [0.614, 2.032, 12.199], [3.625, 4.985, 12.739], [2.096, 7.242, 5.331], [6.136, 8.044, 7.852], [7.091, 1.838, 5.598], [4.024, 9.044, 13.623], [9.135, 4.276, 6.947], [0.604, 6.722, 5.818], [6.324, 7.329, 6.388], [3.176, 3.6, 8.583], [0.665, 7.601, 11.929], [7.791, 9.459, 12.181], [7.18, 2.354, 9.657], [7.843, 4.937, 8.965], [9.776, 2.42, 5.452], [7.634, 7.939, 10.054], [1.359, 8.183, 9.399], [1.421, 3.504, 6.617], [3.222, 7.095, 7.654], [9.465, 3.181, 10.193], [3.409, 7.758, 6.176], [8.639, 8.682, 7.783], [8.354, 5.126, 12.549], [4.869, 7.239, 5.667], [3.208, 8.14, 11.294], [10.0, 7.893, 5.553], [8.78, 8.806, 6.134], [1.482, 10.108, 11.138], [7.026, 10.352, 8.99], [7.405, 4.408, 11.437], [2.664, 9.417, 14.508], [4.276, 3.981, 13.794], [1.407, 3.557, 10.493], [5.224, 0.85, 7.007], [3.758, 9.966, 8.692], [1.973, 0.162, 13.653], [3.747, 4.48, 11.164], [0.204, 5.249, 5.198], [0.657, 6.54, 7.435], [1.648, 8.457, 10.998], [5.748, 2.313, 6.485], [9.076, 0.455, 10.325], [4.235, 6.701, 19.262], [6.824, 1.252, 17.905], [8.271, 2.975, 23.605], [5.814, 3.342, 16.414], [8.081, 6.611, 18.192], [5.386, 4.906, 19.524], [5.584, 8.274, 19.467], [2.894, 9.904, 16.007], [6.571, 9.975, 20.038], [3.022, 6.48, 23.598], [10.627, 8.2, 19.368], [10.713, 2.978, 23.548], [9.248, 4.962, 17.625], [8.273, 6.474, 23.6], [3.015, 9.979, 23.602], [10.667, 8.23, 21.591], [9.418, 8.227, 23.177], [1.834, 8.181, 18.034], [6.831, 9.975, 22.077], [1.255, 2.985, 19.932], [9.419, 1.224, 23.18], [6.696, 6.541, 19.997], [7.944, 4.722, 21.788], [3.642, 1.461, 18.669], [1.478, 10.016, 19.88], [4.165, 1.226, 23.178], [5.417, 1.225, 21.593], [7.946, 1.222, 21.792], [2.357, 2.908, 18.148], [5.418, 8.224, 21.591], [4.165, 8.228, 23.175], [4.168, 4.727, 23.179], [10.386, 1.168, 19.524], [3.658, 6.014, 16.369], [9.221, 2.801, 19.11], [1.582, 6.48, 22.072], [7.528, 3.12, 17.684], [7.811, 6.369, 16.064], [6.831, 6.474, 22.076], [7.945, 8.226, 21.79], [5.417, 4.725, 21.594], [10.669, 1.226, 21.592], [9.378, 6.448, 19.788], [10.714, 6.479, 23.545], [2.644, 6.286, 18.12], [9.589, 7.886, 17.719], [3.813, 4.289, 18.456], [2.695, 8.23, 21.783], [2.696, 1.229, 21.786], [1.093, 1.189, 17.834], [6.83, 2.972, 22.078], [4.195, 4.162, 15.812], [1.579, 9.979, 22.072], [8.583, 3.149, 16.011], [5.527, 1.064, 19.352], [10.709, 9.979, 23.547], [1.582, 2.978, 22.074], [3.02, 2.979, 23.603], [6.235, 2.984, 19.846], [6.734, 4.952, 18.125], [1.4, 6.383, 19.894], [2.696, 2.975, 16.183], [5.456, 9.975, 23.545], [9.418, 4.723, 23.175], [5.462, 2.975, 23.551], [5.464, 6.479, 23.551], [8.267, 9.975, 23.61], [2.696, 4.728, 21.788], [4.37, 9.641, 18.693], [10.398, 4.711, 19.384], [10.668, 4.724, 21.589], [2.566, 10.117, 18.047], [0.95, 6.658, 13.561], [7.953, 4.667, 14.0], [2.061, 5.29, 13.075], [10.793, 2.007, 15.353], [9.466, 9.983, 19.304], [6.572, 1.862, 14.334], [4.577, 0.494, 10.599], [6.725, 8.132, 17.862], [8.89, 5.069, 15.631], [10.313, 5.929, 14.713], [0.73, 0.053, 8.548], [8.451, 9.863, 16.832], [1.301, 4.732, 17.914], [5.753, 7.667, 15.603], [4.35, 6.421, 12.973]]}, "run_times": ["melt and quench of 2 cells with the learned potential PET-MAD, 64 runs (159 atoms): 1,997 to 5,311 s each on 4 vCPUs (AMD EPYC, Intel Xeon).", "r²SCAN relaxation, 125 runs (159 atoms): 112 to 1,273 s each on 16 vCPUs (AMD EPYC, Intel Xeon).", "HSE06 single point, 4 runs (159 atoms): 459 to 720 s each on 16 vCPUs (AMD EPYC)."]}